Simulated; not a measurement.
{"material": "amorphous Ti₀.₇Hf₀.₃O₁.₇₁N₀.₁₉ on 4H-SiC", "family": "amorphous insulators on GaN and silicon carbide", "design": {"channel": "4H-SiC", "host": "Ti", "guest": "Hf", "share": 0.3, "nitrogen": 0.1}, "what": "one periodic stack of amorphous Ti₀.₇Hf₀.₃O₁.₇₁N₀.₁₉ and 4H-SiC(0001), with two interfaces", "formula": "Hf10Ti23C120H24N8O66Si120", "method": "Quenched from the melt with the learned potential PET-MAD, and partly relaxed in r²SCAN with the channel's inner planes held. The barriers use this stack's line-up, HSE06 edges for the channel, and dielectric-dependent PBE0 edges for the vibrating glass. The channel is two mirrored halves, whose backs are capped with hydrogen and face each other across a gap.", "check_against_measurements": {"summary": "Barriers for holes were compared with 18 photoemission values from three groups, mostly of simple oxides on GaN. A change of insulator within one group's values was 0.63 eV off, against 1.03 eV for predicting no change, but among the metal oxides alone it was hardly better than predicting no change. Barriers for electrons failed the same check (1.6 eV off, no better than no change), and oxynitrides, the interface's own dipole and the other properties are unchecked.", "properties": {"barrier for holes": {"bar": "missed, with an error in a change of 0.63 eV, where 0.5 was allowed and predicting no change gives 1.03", "least_change_taken_as_resolved": "0.65 eV"}}, "failed": {"barrier for electrons": "an error in a change of 1.63 eV, against a bar of 0.50 and 1.60 for predicting no change"}}, "known_limit": "Against 12 measured cases on GaN and SiC, ten of this method's conduction edges were within about 0.8 eV, as often high as low. MgO's was about 3 eV too low, and that of an oxide of Al and Ti 1.5 eV too high. So a change in the barrier for electrons between insulators was no better than predicting none.", "caveats": ["By our own rule, a cell is partly crystallised if its cations' strongest Bragg peak is over half a perfect crystal's. Glassy ones have 0.15 to 0.4 of it, and some lie between.", "The hybrid's gaps of these glasses can miss those of real films by about 2 eV either way. Silica's is 9.9 eV against a measured 8.9 (Afanas'ev and Stesmans, 2000), and MgO's barriers on GaN are 2.3 eV for holes and 0.1 for electrons, against a measured 1.2 and 2.8 (Supardan and colleagues, 2019)."], "quench_ps": 13.8, "partly_crystallised": false, "strongest_bragg_peak_of_the_cations": 0.321, "barriers_ev": {"electrons": -0.491, "holes": 1.597}, "r2scan_gap_at_one_k_point_ev": 1.467, "largest_force_left_ev_angstrom": 0.081, "structure_from_learned_potential": {"lattice_angstrom": [[9.228, 5.328, 0.0], [-9.228, 5.328, 0.0], [0.0, 0.0, 42.797]], "sites_fractional": [["Si", 0.9978, 0.501, 0.6401], ["Si", 0.1662, 0.8347, 0.641], ["Si", 0.9948, 0.9975, 0.6416], ["Si", 0.1621, 0.3322, 0.6403], ["Si", 0.3351, 0.6686, 0.6404], ["Si", 0.3344, 0.1697, 0.6403], ["Si", 0.4952, 0.5002, 0.6408], ["Si", 0.6671, 0.8339, 0.6402], ["Si", 0.5018, 0.005, 0.64], ["Si", 0.666, 0.3349, 0.6391], ["Si", 0.832, 0.6674, 0.6399], ["Si", 0.835, 0.1683, 0.6407], ["C", 0.1668, 0.6685, 0.6265], ["C", 0.332, 0.001, 0.6261], ["C", 0.164, 0.1648, 0.6266], ["C", 0.3298, 0.4993, 0.6255], ["C", 0.5016, 0.8367, 0.626], ["C", 0.4992, 0.3359, 0.6252], ["C", 0.6645, 0.6658, 0.6259], ["C", 0.8321, 0.0002, 0.6256], ["C", 0.6688, 0.1691, 0.6253], ["C", 0.8323, 0.5019, 0.6253], ["C", 0.9996, 0.8339, 0.6261], ["C", 0.9991, 0.3356, 0.6255], ["Si", 0.1667, 0.667, 0.5819], ["Si", 0.3328, 0.0, 0.5817], ["Si", 0.166, 0.166, 0.582], ["Si", 0.3325, 0.4996, 0.5816], ["Si", 0.5006, 0.8342, 0.5817], ["Si", 0.4997, 0.334, 0.5814], ["Si", 0.6661, 0.6662, 0.5816], ["Si", 0.8331, 0.0, 0.5816], ["Si", 0.6673, 0.1669, 0.5815], ["Si", 0.833, 0.5003, 0.5813], ["Si", 0.0001, 0.8337, 0.5817], ["Si", 0.9999, 0.3338, 0.5815], ["C", 0.1667, 0.5, 0.5669], ["C", 0.3333, 0.8333, 0.5669], ["C", 0.1667, 1.0, 0.5669], ["C", 0.3333, 0.3333, 0.5669], ["C", 0.5, 0.6667, 0.5669], ["C", 0.5, 0.1667, 0.5669], ["C", 0.6667, 0.5, 0.5669], ["C", 0.8333, 0.8333, 0.5669], ["C", 0.6667, 1.0, 0.5669], ["C", 0.8333, 0.3333, 0.5669], ["C", 0.0, 0.6667, 0.5669], ["C", 0.0, 0.1667, 0.5669], ["Si", 0.1667, 0.5, 0.5227], ["Si", 0.3333, 0.8333, 0.5227], ["Si", 0.1667, 1.0, 0.5227], ["Si", 0.3333, 0.3333, 0.5227], ["Si", 0.5, 0.6667, 0.5227], ["Si", 0.5, 0.1667, 0.5227], ["Si", 0.6667, 0.5, 0.5227], ["Si", 0.8333, 0.8333, 0.5227], ["Si", 0.6667, 1.0, 0.5227], ["Si", 0.8333, 0.3333, 0.5227], ["Si", 0.0, 0.6667, 0.5227], ["Si", 0.0, 0.1667, 0.5227], ["C", 0.1667, 0.6667, 0.5079], ["C", 0.3333, 0.0, 0.5079], ["C", 0.1667, 0.1667, 0.5079], ["C", 0.3333, 0.5, 0.5079], ["C", 0.5, 0.8333, 0.5079], ["C", 0.5, 0.3333, 0.5079], ["C", 0.6667, 0.6667, 0.5079], ["C", 0.8333, 0.0, 0.5079], ["C", 0.6667, 0.1667, 0.5079], ["C", 0.8333, 0.5, 0.5079], ["C", 0.0, 0.8333, 0.5079], ["C", 0.0, 0.3333, 0.5079], ["Si", 0.1667, 0.6667, 0.4638], ["Si", 0.3333, 0.0, 0.4638], ["Si", 0.1667, 0.1667, 0.4638], ["Si", 0.3333, 0.5, 0.4638], ["Si", 0.5, 0.8333, 0.4638], ["Si", 0.5, 0.3333, 0.4638], ["Si", 0.6667, 0.6667, 0.4638], ["Si", 0.8333, 0.0, 0.4638], ["Si", 0.6667, 0.1667, 0.4638], ["Si", 0.8333, 0.5, 0.4638], ["Si", 0.0, 0.8333, 0.4638], ["Si", 0.0, 0.3333, 0.4638], ["C", 1.0, 0.5, 0.4493], ["C", 0.1667, 0.8333, 0.4493], ["C", 0.0, 0.0, 0.4493], ["C", 0.1667, 0.3333, 0.4493], ["C", 0.3333, 0.6667, 0.4493], ["C", 0.3333, 0.1667, 0.4493], ["C", 0.5, 0.5, 0.4493], ["C", 0.6667, 0.8333, 0.4493], ["C", 0.5, 1.0, 0.4493], ["C", 0.6667, 0.3333, 0.4493], ["C", 0.8333, 0.6667, 0.4493], ["C", 0.8333, 0.1667, 0.4493], ["Si", 1.0, 0.5, 0.405], ["Si", 0.1667, 0.8333, 0.405], ["Si", 0.0, 0.0, 0.405], ["Si", 0.1667, 0.3333, 0.405], ["Si", 0.3333, 0.6667, 0.405], ["Si", 0.3333, 0.1667, 0.405], ["Si", 0.5, 0.5, 0.405], ["Si", 0.6667, 0.8333, 0.405], ["Si", 0.5, 1.0, 0.405], ["Si", 0.6667, 0.3333, 0.405], ["Si", 0.8333, 0.6667, 0.405], ["Si", 0.8333, 0.1667, 0.405], ["C", 0.1667, 0.6667, 0.3903], ["C", 0.3333, 0.0, 0.3903], ["C", 0.1667, 0.1667, 0.3903], ["C", 0.3333, 0.5, 0.3903], ["C", 0.5, 0.8333, 0.3903], ["C", 0.5, 0.3333, 0.3903], ["C", 0.6667, 0.6667, 0.3903], ["C", 0.8333, 0.0, 0.3903], ["C", 0.6667, 0.1667, 0.3903], ["C", 0.8333, 0.5, 0.3903], ["C", 0.0, 0.8333, 0.3903], ["C", 0.0, 0.3333, 0.3903], ["H", 0.1667, 0.6667, 0.3653], ["H", 0.3333, 0.0, 0.3653], ["H", 0.1667, 0.1667, 0.3653], ["H", 0.3333, 0.5, 0.3653], ["H", 0.5, 0.8333, 0.3653], ["H", 0.5, 0.3333, 0.3653], ["H", 0.6667, 0.6667, 0.3653], ["H", 0.8333, 0.0, 0.3653], ["H", 0.6667, 0.1667, 0.3653], ["H", 0.8333, 0.5, 0.3653], ["H", 0.0, 0.8333, 0.3653], ["H", 0.0, 0.3333, 0.3653], ["Si", 0.9991, 0.5021, 0.9995], ["Si", 0.1634, 0.8304, 0.9991], ["Si", 0.9946, 0.9978, 0.0007], ["Si", 0.1652, 0.3351, 0.0006], ["Si", 0.3296, 0.6667, 0.9996], ["Si", 0.332, 0.1661, 0.9997], ["Si", 0.4944, 0.5002, 0.9986], ["Si", 0.6642, 0.8367, 0.999], ["Si", 0.4975, 0.0029, 1.0], ["Si", 0.6648, 0.3345, 0.9986], ["Si", 0.8294, 0.664, 0.998], ["Si", 0.8319, 0.1691, 0.0003], ["C", 0.164, 0.6662, 0.015], ["C", 0.3293, 0.999, 0.0144], ["C", 0.1649, 0.1669, 0.0143], ["C", 0.3306, 0.5006, 0.0149], ["C", 0.497, 0.8345, 0.0139], ["C", 0.4986, 0.3343, 0.0136], ["C", 0.6638, 0.6675, 0.0129], ["C", 0.8306, 0.0014, 0.015], ["C", 0.6654, 0.1689, 0.0145], ["C", 0.8312, 0.4992, 0.0139], ["C", 0.9964, 0.8311, 0.0137], ["C", 0.999, 0.3352, 0.0143], ["Si", 0.1661, 0.6665, 0.0588], ["Si", 0.3324, 0.9996, 0.0586], ["Si", 0.1667, 0.1669, 0.0587], ["Si", 0.333, 0.5002, 0.0588], ["Si", 0.4994, 0.8334, 0.0584], ["Si", 0.5, 0.3337, 0.0583], ["Si", 0.6662, 0.6668, 0.0579], ["Si", 0.8326, 0.0001, 0.0589], ["Si", 0.6665, 0.1673, 0.0587], ["Si", 0.8329, 0.4998, 0.0583], ["Si", 0.9992, 0.8324, 0.0583], ["Si", 1.0, 0.334, 0.0588], ["C", 0.1667, 0.5, 0.0734], ["C", 0.3333, 0.8333, 0.0734], ["C", 0.1667, 1.0, 0.0734], ["C", 0.3333, 0.3333, 0.0734], ["C", 0.5, 0.6667, 0.0734], ["C", 0.5, 0.1667, 0.0734], ["C", 0.6667, 0.5, 0.0734], ["C", 0.8333, 0.8333, 0.0734], ["C", 0.6667, 1.0, 0.0734], ["C", 0.8333, 0.3333, 0.0734], ["C", 0.0, 0.6667, 0.0734], ["C", 0.0, 0.1667, 0.0734], ["Si", 0.1667, 0.5, 0.1177], ["Si", 0.3333, 0.8333, 0.1177], ["Si", 0.1667, 1.0, 0.1177], ["Si", 0.3333, 0.3333, 0.1177], ["Si", 0.5, 0.6667, 0.1177], ["Si", 0.5, 0.1667, 0.1177], ["Si", 0.6667, 0.5, 0.1177], ["Si", 0.8333, 0.8333, 0.1177], ["Si", 0.6667, 1.0, 0.1177], ["Si", 0.8333, 0.3333, 0.1177], ["Si", 0.0, 0.6667, 0.1177], ["Si", 0.0, 0.1667, 0.1177], ["C", 0.1667, 0.6667, 0.1324], ["C", 0.3333, 0.0, 0.1324], ["C", 0.1667, 0.1667, 0.1324], ["C", 0.3333, 0.5, 0.1324], ["C", 0.5, 0.8333, 0.1324], ["C", 0.5, 0.3333, 0.1324], ["C", 0.6667, 0.6667, 0.1324], ["C", 0.8333, 0.0, 0.1324], ["C", 0.6667, 0.1667, 0.1324], ["C", 0.8333, 0.5, 0.1324], ["C", 0.0, 0.8333, 0.1324], ["C", 0.0, 0.3333, 0.1324], ["Si", 0.1667, 0.6667, 0.1765], ["Si", 0.3333, 0.0, 0.1765], ["Si", 0.1667, 0.1667, 0.1765], ["Si", 0.3333, 0.5, 0.1765], ["Si", 0.5, 0.8333, 0.1765], ["Si", 0.5, 0.3333, 0.1765], ["Si", 0.6667, 0.6667, 0.1765], ["Si", 0.8333, 0.0, 0.1765], ["Si", 0.6667, 0.1667, 0.1765], ["Si", 0.8333, 0.5, 0.1765], ["Si", 0.0, 0.8333, 0.1765], ["Si", 0.0, 0.3333, 0.1765], ["C", 1.0, 0.5, 0.1911], ["C", 0.1667, 0.8333, 0.1911], ["C", 0.0, 0.0, 0.1911], ["C", 0.1667, 0.3333, 0.1911], ["C", 0.3333, 0.6667, 0.1911], ["C", 0.3333, 0.1667, 0.1911], ["C", 0.5, 0.5, 0.1911], ["C", 0.6667, 0.8333, 0.1911], ["C", 0.5, 1.0, 0.1911], ["C", 0.6667, 0.3333, 0.1911], ["C", 0.8333, 0.6667, 0.1911], ["C", 0.8333, 0.1667, 0.1911], ["Si", 1.0, 0.5, 0.2353], ["Si", 0.1667, 0.8333, 0.2353], ["Si", 0.0, 0.0, 0.2353], ["Si", 0.1667, 0.3333, 0.2353], ["Si", 0.3333, 0.6667, 0.2353], ["Si", 0.3333, 0.1667, 0.2353], ["Si", 0.5, 0.5, 0.2353], ["Si", 0.6667, 0.8333, 0.2353], ["Si", 0.5, 1.0, 0.2353], ["Si", 0.6667, 0.3333, 0.2353], ["Si", 0.8333, 0.6667, 0.2353], ["Si", 0.8333, 0.1667, 0.2353], ["C", 0.1667, 0.6667, 0.2501], ["C", 0.3333, 0.0, 0.2501], ["C", 0.1667, 0.1667, 0.2501], ["C", 0.3333, 0.5, 0.2501], ["C", 0.5, 0.8333, 0.2501], ["C", 0.5, 0.3333, 0.2501], ["C", 0.6667, 0.6667, 0.2501], ["C", 0.8333, 0.0, 0.2501], ["C", 0.6667, 0.1667, 0.2501], ["C", 0.8333, 0.5, 0.2501], ["C", 0.0, 0.8333, 0.2501], ["C", 0.0, 0.3333, 0.2501], ["H", 0.1667, 0.6667, 0.2751], ["H", 0.3333, 0.0, 0.2751], ["H", 0.1667, 0.1667, 0.2751], ["H", 0.3333, 0.5, 0.2751], ["H", 0.5, 0.8333, 0.2751], ["H", 0.5, 0.3333, 0.2751], ["H", 0.6667, 0.6667, 0.2751], ["H", 0.8333, 0.0, 0.2751], ["H", 0.6667, 0.1667, 0.2751], ["H", 0.8333, 0.5, 0.2751], ["H", 0.0, 0.8333, 0.2751], ["H", 0.0, 0.3333, 0.2751], ["O", 0.4742, 0.3575, 0.8522], ["O", 0.2819, 0.6909, 0.7879], ["Ti", 0.4704, 0.6648, 0.7086], ["O", 0.8725, 0.3738, 0.9091], ["Ti", 0.1851, 0.8665, 0.7221], ["O", 0.1626, 0.8114, 0.9611], ["O", 0.8369, 0.1791, 0.9618], ["O", 0.2944, 0.7975, 0.9031], ["O", 0.3571, 0.0311, 0.7283], ["O", 0.3332, 0.5055, 0.85], ["O", 0.9666, 0.8596, 0.851], ["Ti", 0.9847, 0.6859, 0.8571], ["O", 0.8235, 0.5117, 0.8471], ["N", 0.1636, 0.4971, 0.9093], ["Ti", 0.9417, 0.994, 0.8732], ["O", 0.121, 0.6751, 0.7348], ["O", 0.8391, 0.6748, 0.6788], ["Ti", 0.6568, 0.0367, 0.8235], ["O", 0.4754, 0.4997, 0.6789], ["Ti", 0.6522, 0.3508, 0.8596], ["O", 0.9936, 0.0031, 0.9626], ["O", 0.1632, 0.3613, 0.7916], ["Hf", 0.1742, 0.5121, 0.7605], ["O", 0.6281, 0.1747, 0.8449], ["O", 0.6797, 0.5628, 0.8949], ["O", 0.3528, 0.1867, 0.6786], ["Ti", 0.8151, 0.835, 0.7078], ["O", 0.0567, 0.7678, 0.8091], ["O", 0.9829, 0.51, 0.7832], ["Ti", 0.2915, 0.1893, 0.8769], ["N", 0.3265, 0.5121, 0.7311], ["Hf", 0.6496, 0.9789, 0.7542], ["Ti", 0.1692, 0.5073, 0.8641], ["Hf", 0.3419, 0.3806, 0.8139], ["O", 0.836, 0.0559, 0.8431], ["O", 0.9836, 0.6607, 0.8993], ["Ti", 0.9626, 0.671, 0.7721], ["O", 0.532, 0.0262, 0.7874], ["Ti", 0.3444, 0.5245, 0.9345], ["Ti", 0.533, 0.5651, 0.8754], ["O", 0.6498, 0.1678, 0.7354], ["Ti", 0.1829, 0.6845, 0.9342], ["O", 0.3023, 0.3208, 0.9055], ["O", 0.6651, 0.6765, 0.7287], ["Hf", 0.748, 0.0088, 0.9289], ["O", 0.3283, 0.1635, 0.9609], ["O", 0.7968, 0.6657, 0.7846], ["Ti", 0.9368, 0.607, 0.7061], ["Ti", 0.6232, 0.4856, 0.7557], ["Hf", 0.4431, 0.1452, 0.7701], ["O", 0.7886, 0.8958, 0.8972], ["O", 0.4739, 0.8846, 0.838], ["Ti", 0.0038, 0.1909, 0.8186], ["O", 0.0011, 0.503, 0.9603], ["O", 0.8539, 0.1729, 0.6783], ["O", 0.4705, 0.4967, 0.9609], ["Ti", 0.5237, 0.162, 0.9319], ["O", 0.4708, 0.6412, 0.9044], ["O", 0.9869, 0.8061, 0.7318], ["Ti", 0.9841, 0.1897, 0.7107], ["O", 0.1611, 0.8333, 0.6802], ["O", 0.5014, 0.0265, 0.9623], ["O", 0.6596, 0.3352, 0.9594], ["O", 0.6382, 0.3382, 0.784], ["O", 0.6575, 0.329, 0.6773], ["O", 0.1133, 0.0406, 0.8973], ["Ti", 0.1364, 0.0035, 0.8136], ["O", 0.1521, 0.3166, 0.6785], ["O", 0.6694, 0.8592, 0.9613], ["O", 0.3185, 0.1933, 0.7964], ["O", 0.8227, 0.6448, 0.9602], ["Hf", 0.7975, 0.513, 0.9247], ["O", 0.9669, 0.1649, 0.9133], ["O", 0.1556, 0.6688, 0.8478], ["O", 0.9836, 0.3339, 0.737], ["Hf", 0.4173, 0.9608, 0.8772], ["O", 0.5997, 0.0463, 0.9072], ["Hf", 0.1531, 0.152, 0.9372], ["O", 0.353, 0.6773, 0.6778], ["O", 0.2534, 0.9434, 0.782], ["O", 0.671, 0.8185, 0.6787], ["N", 0.1467, 0.1671, 0.8421], ["O", 0.6342, 0.6892, 0.8442], ["Ti", 0.5275, 0.1832, 0.7023], ["O", 0.8285, 0.9997, 0.7293], ["O", 0.6622, 0.8742, 0.7922], ["O", 0.4989, 0.8242, 0.7309], ["Ti", 0.9924, 0.3459, 0.9301], ["O", 0.9829, 0.5067, 0.6781], ["N", 0.3853, 0.1102, 0.9009], ["Ti", 0.2786, 0.823, 0.8125], ["O", 0.1628, 0.3325, 0.9609], ["O", 0.5048, 0.0304, 0.6777], ["Hf", 0.8119, 0.3318, 0.7646], ["O", 0.0079, 0.0345, 0.794], ["O", 0.1342, 0.1815, 0.7281], ["Hf", 0.3205, 0.3312, 0.7098], ["O", 0.6348, 0.3195, 0.9005], ["N", 0.4859, 0.3167, 0.7341], ["O", 0.9704, 0.9803, 0.6797], ["N", 0.3172, 0.6565, 0.9593], ["O", 0.2806, 0.9783, 0.8443], ["N", 0.8145, 0.5071, 0.7377], ["Ti", 0.6579, 0.7033, 0.8029], ["O", 0.0311, 0.351, 0.8455], ["O", 0.8118, 0.1697, 0.7913], ["N", 0.5107, 0.5289, 0.7871]]}, "structure_after_r2scan": {"lattice_angstrom": [[9.228, 5.328, 0.0], [-9.228, 5.328, 0.0], [0.0, 0.0, 42.797]], "sites_fractional": [["Si", 0.0004, 0.4996, 0.6401], ["Si", 0.1679, 0.8329, 0.641], ["Si", 0.9978, 0.9979, 0.6416], ["Si", 0.1651, 0.3309, 0.6404], ["Si", 0.3365, 0.6671, 0.6407], ["Si", 0.3374, 0.1685, 0.6401], ["Si", 0.498, 0.4992, 0.6406], ["Si", 0.6694, 0.8322, 0.6405], ["Si", 0.5038, 0.0027, 0.6397], ["Si", 0.6682, 0.3334, 0.6389], ["Si", 0.8344, 0.6665, 0.6399], ["Si", 0.8371, 0.1669, 0.641], ["C", 0.1687, 0.6673, 0.6266], ["C", 0.3338, 0.9994, 0.6262], ["C", 0.1669, 0.1642, 0.6266], ["C", 0.332, 0.4985, 0.6257], ["C", 0.5032, 0.8347, 0.6263], ["C", 0.5016, 0.335, 0.6252], ["C", 0.6668, 0.6647, 0.626], ["C", 0.8338, 0.9992, 0.6258], ["C", 0.6707, 0.1677, 0.6254], ["C", 0.8345, 0.5008, 0.6255], ["C", 0.0016, 0.8335, 0.6264], ["C", 0.0014, 0.3342, 0.6258], ["Si", 0.1671, 0.6667, 0.5819], ["Si", 0.3329, 0.9996, 0.5817], ["Si", 0.1665, 0.1658, 0.582], ["Si", 0.3327, 0.4994, 0.5817], ["Si", 0.5009, 0.8338, 0.5818], ["Si", 0.5001, 0.3339, 0.5814], ["Si", 0.6665, 0.666, 0.5816], ["Si", 0.8332, 0.9998, 0.5818], ["Si", 0.6678, 0.1666, 0.5815], ["Si", 0.8333, 0.5001, 0.5814], ["Si", 0.0005, 0.8337, 0.5818], ["Si", 0.0002, 0.3335, 0.5817], ["C", 0.1667, 0.5, 0.5669], ["C", 0.3333, 0.8333, 0.5669], ["C", 0.1667, 1.0, 0.5669], ["C", 0.3333, 0.3333, 0.5669], ["C", 0.5, 0.6667, 0.5669], ["C", 0.5, 0.1667, 0.5669], ["C", 0.6667, 0.5, 0.5669], ["C", 0.8333, 0.8333, 0.5669], ["C", 0.6667, 1.0, 0.5669], ["C", 0.8333, 0.3333, 0.5669], ["C", 0.0, 0.6667, 0.5669], ["C", 0.0, 0.1667, 0.5669], ["Si", 0.1667, 0.5, 0.5227], ["Si", 0.3333, 0.8333, 0.5227], ["Si", 0.1667, 1.0, 0.5227], ["Si", 0.3333, 0.3333, 0.5227], ["Si", 0.5, 0.6667, 0.5227], ["Si", 0.5, 0.1667, 0.5227], ["Si", 0.6667, 0.5, 0.5227], ["Si", 0.8333, 0.8333, 0.5227], ["Si", 0.6667, 1.0, 0.5227], ["Si", 0.8333, 0.3333, 0.5227], ["Si", 0.0, 0.6667, 0.5227], ["Si", 0.0, 0.1667, 0.5227], ["C", 0.1667, 0.6667, 0.5079], ["C", 0.3333, 0.0, 0.5079], ["C", 0.1667, 0.1667, 0.5079], ["C", 0.3333, 0.5, 0.5079], ["C", 0.5, 0.8333, 0.5079], ["C", 0.5, 0.3333, 0.5079], ["C", 0.6667, 0.6667, 0.5079], ["C", 0.8333, 0.0, 0.5079], ["C", 0.6667, 0.1667, 0.5079], ["C", 0.8333, 0.5, 0.5079], ["C", 0.0, 0.8333, 0.5079], ["C", 0.0, 0.3333, 0.5079], ["Si", 0.1667, 0.6667, 0.4638], ["Si", 0.3333, 0.0, 0.4638], ["Si", 0.1667, 0.1667, 0.4638], ["Si", 0.3333, 0.5, 0.4638], ["Si", 0.5, 0.8333, 0.4638], ["Si", 0.5, 0.3333, 0.4638], ["Si", 0.6667, 0.6667, 0.4638], ["Si", 0.8333, 0.0, 0.4638], ["Si", 0.6667, 0.1667, 0.4638], ["Si", 0.8333, 0.5, 0.4638], ["Si", 0.0, 0.8333, 0.4638], ["Si", 0.0, 0.3333, 0.4638], ["C", 1.0, 0.5, 0.4493], ["C", 0.1667, 0.8333, 0.4493], ["C", 0.0, 0.0, 0.4493], ["C", 0.1667, 0.3333, 0.4493], ["C", 0.3333, 0.6667, 0.4493], ["C", 0.3333, 0.1667, 0.4493], ["C", 0.5, 0.5, 0.4493], ["C", 0.6667, 0.8333, 0.4493], ["C", 0.5, 1.0, 0.4493], ["C", 0.6667, 0.3333, 0.4493], ["C", 0.8333, 0.6667, 0.4493], ["C", 0.8333, 0.1667, 0.4493], ["Si", 1.0, 0.5, 0.405], ["Si", 0.1667, 0.8333, 0.405], ["Si", 0.0, 0.0, 0.405], ["Si", 0.1667, 0.3333, 0.405], ["Si", 0.3333, 0.6667, 0.405], ["Si", 0.3333, 0.1667, 0.405], ["Si", 0.5, 0.5, 0.405], ["Si", 0.6667, 0.8333, 0.405], ["Si", 0.5, 1.0, 0.405], ["Si", 0.6667, 0.3333, 0.405], ["Si", 0.8333, 0.6667, 0.405], ["Si", 0.8333, 0.1667, 0.405], ["C", 0.1667, 0.6667, 0.3903], ["C", 0.3333, 0.0, 0.3903], ["C", 0.1667, 0.1667, 0.3903], ["C", 0.3333, 0.5, 0.3903], ["C", 0.5, 0.8333, 0.3903], ["C", 0.5, 0.3333, 0.3903], ["C", 0.6667, 0.6667, 0.3903], ["C", 0.8333, 0.0, 0.3903], ["C", 0.6667, 0.1667, 0.3903], ["C", 0.8333, 0.5, 0.3903], ["C", 0.0, 0.8333, 0.3903], ["C", 0.0, 0.3333, 0.3903], ["H", 0.1667, 0.6667, 0.3653], ["H", 0.3333, 0.0, 0.3653], ["H", 0.1667, 0.1667, 0.3653], ["H", 0.3333, 0.5, 0.3653], ["H", 0.5, 0.8333, 0.3653], ["H", 0.5, 0.3333, 0.3653], ["H", 0.6667, 0.6667, 0.3653], ["H", 0.8333, 0.0, 0.3653], ["H", 0.6667, 0.1667, 0.3653], ["H", 0.8333, 0.5, 0.3653], ["H", 0.0, 0.8333, 0.3653], ["H", 0.0, 0.3333, 0.3653], ["Si", 0.9998, 0.5014, 0.9998], ["Si", 0.1654, 0.8302, 0.9992], ["Si", 0.994, 0.9976, 0.0007], ["Si", 0.1669, 0.3352, 0.0014], ["Si", 0.331, 0.6666, 0.9998], ["Si", 0.3312, 0.1645, 0.0005], ["Si", 0.4962, 0.4997, 0.9994], ["Si", 0.665, 0.8349, 0.9998], ["Si", 0.4983, 0.0027, 0.0003], ["Si", 0.6659, 0.3328, 0.9988], ["Si", 0.8306, 0.6633, 0.9985], ["Si", 0.8327, 0.1679, 0.0007], ["C", 0.1648, 0.6657, 0.015], ["C", 0.3303, 0.9982, 0.0147], ["C", 0.1642, 0.1659, 0.0147], ["C", 0.3321, 0.5007, 0.0153], ["C", 0.498, 0.8344, 0.014], ["C", 0.4994, 0.3332, 0.0136], ["C", 0.6653, 0.6667, 0.0135], ["C", 0.8308, 0.0005, 0.0153], ["C", 0.6664, 0.168, 0.0146], ["C", 0.8319, 0.4983, 0.0141], ["C", 0.998, 0.8317, 0.0133], ["C", 0.9996, 0.3347, 0.0145], ["Si", 0.1663, 0.6664, 0.0588], ["Si", 0.3325, 0.9992, 0.0587], ["Si", 0.1662, 0.1664, 0.0589], ["Si", 0.3331, 0.5003, 0.059], ["Si", 0.4994, 0.8334, 0.0585], ["Si", 0.5003, 0.3334, 0.0583], ["Si", 0.6665, 0.6666, 0.0581], ["Si", 0.8327, 1.0, 0.059], ["Si", 0.6667, 0.1671, 0.0587], ["Si", 0.8329, 0.4994, 0.0584], ["Si", 0.9996, 0.8327, 0.0582], ["Si", 0.9999, 0.3338, 0.0588], ["C", 0.1667, 0.5, 0.0734], ["C", 0.3333, 0.8333, 0.0734], ["C", 0.1667, 1.0, 0.0734], ["C", 0.3333, 0.3333, 0.0734], ["C", 0.5, 0.6667, 0.0734], ["C", 0.5, 0.1667, 0.0734], ["C", 0.6667, 0.5, 0.0734], ["C", 0.8333, 0.8333, 0.0734], ["C", 0.6667, 1.0, 0.0734], ["C", 0.8333, 0.3333, 0.0734], ["C", 0.0, 0.6667, 0.0734], ["C", 0.0, 0.1667, 0.0734], ["Si", 0.1667, 0.5, 0.1177], ["Si", 0.3333, 0.8333, 0.1177], ["Si", 0.1667, 1.0, 0.1177], ["Si", 0.3333, 0.3333, 0.1177], ["Si", 0.5, 0.6667, 0.1177], ["Si", 0.5, 0.1667, 0.1177], ["Si", 0.6667, 0.5, 0.1177], ["Si", 0.8333, 0.8333, 0.1177], ["Si", 0.6667, 1.0, 0.1177], ["Si", 0.8333, 0.3333, 0.1177], ["Si", 0.0, 0.6667, 0.1177], ["Si", 0.0, 0.1667, 0.1177], ["C", 0.1667, 0.6667, 0.1324], ["C", 0.3333, 0.0, 0.1324], ["C", 0.1667, 0.1667, 0.1324], ["C", 0.3333, 0.5, 0.1324], ["C", 0.5, 0.8333, 0.1324], ["C", 0.5, 0.3333, 0.1324], ["C", 0.6667, 0.6667, 0.1324], ["C", 0.8333, 0.0, 0.1324], ["C", 0.6667, 0.1667, 0.1324], ["C", 0.8333, 0.5, 0.1324], ["C", 0.0, 0.8333, 0.1324], ["C", 0.0, 0.3333, 0.1324], ["Si", 0.1667, 0.6667, 0.1765], ["Si", 0.3333, 0.0, 0.1765], ["Si", 0.1667, 0.1667, 0.1765], ["Si", 0.3333, 0.5, 0.1765], ["Si", 0.5, 0.8333, 0.1765], ["Si", 0.5, 0.3333, 0.1765], ["Si", 0.6667, 0.6667, 0.1765], ["Si", 0.8333, 0.0, 0.1765], ["Si", 0.6667, 0.1667, 0.1765], ["Si", 0.8333, 0.5, 0.1765], ["Si", 0.0, 0.8333, 0.1765], ["Si", 0.0, 0.3333, 0.1765], ["C", 1.0, 0.5, 0.1911], ["C", 0.1667, 0.8333, 0.1911], ["C", 0.0, 0.0, 0.1911], ["C", 0.1667, 0.3333, 0.1911], ["C", 0.3333, 0.6667, 0.1911], ["C", 0.3333, 0.1667, 0.1911], ["C", 0.5, 0.5, 0.1911], ["C", 0.6667, 0.8333, 0.1911], ["C", 0.5, 1.0, 0.1911], ["C", 0.6667, 0.3333, 0.1911], ["C", 0.8333, 0.6667, 0.1911], ["C", 0.8333, 0.1667, 0.1911], ["Si", 1.0, 0.5, 0.2353], ["Si", 0.1667, 0.8333, 0.2353], ["Si", 0.0, 0.0, 0.2353], ["Si", 0.1667, 0.3333, 0.2353], ["Si", 0.3333, 0.6667, 0.2353], ["Si", 0.3333, 0.1667, 0.2353], ["Si", 0.5, 0.5, 0.2353], ["Si", 0.6667, 0.8333, 0.2353], ["Si", 0.5, 1.0, 0.2353], ["Si", 0.6667, 0.3333, 0.2353], ["Si", 0.8333, 0.6667, 0.2353], ["Si", 0.8333, 0.1667, 0.2353], ["C", 0.1667, 0.6667, 0.2501], ["C", 0.3333, 0.0, 0.2501], ["C", 0.1667, 0.1667, 0.2501], ["C", 0.3333, 0.5, 0.2501], ["C", 0.5, 0.8333, 0.2501], ["C", 0.5, 0.3333, 0.2501], ["C", 0.6667, 0.6667, 0.2501], ["C", 0.8333, 0.0, 0.2501], ["C", 0.6667, 0.1667, 0.2501], ["C", 0.8333, 0.5, 0.2501], ["C", 0.0, 0.8333, 0.2501], ["C", 0.0, 0.3333, 0.2501], ["H", 0.1667, 0.6667, 0.2751], ["H", 0.3333, 0.0, 0.2751], ["H", 0.1667, 0.1667, 0.2751], ["H", 0.3333, 0.5, 0.2751], ["H", 0.5, 0.8333, 0.2751], ["H", 0.5, 0.3333, 0.2751], ["H", 0.6667, 0.6667, 0.2751], ["H", 0.8333, 0.0, 0.2751], ["H", 0.6667, 0.1667, 0.2751], ["H", 0.8333, 0.5, 0.2751], ["H", 0.0, 0.8333, 0.2751], ["H", 0.0, 0.3333, 0.2751], ["O", 0.4951, 0.3545, 0.8535], ["O", 0.2963, 0.6773, 0.7888], ["Ti", 0.4741, 0.6596, 0.7077], ["O", 0.8854, 0.3727, 0.9091], ["Ti", 0.1891, 0.8631, 0.7223], ["O", 0.1689, 0.8122, 0.9611], ["O", 0.8404, 0.1754, 0.9619], ["O", 0.3115, 0.7979, 0.9031], ["O", 0.3608, 0.0278, 0.7273], ["O", 0.3521, 0.4947, 0.8506], ["O", 0.0026, 0.8564, 0.8527], ["Ti", 0.0035, 0.6712, 0.8587], ["O", 0.8342, 0.5023, 0.8492], ["N", 0.1755, 0.4927, 0.9104], ["Ti", 0.9709, 0.9862, 0.874], ["O", 0.1271, 0.6729, 0.7362], ["O", 0.8433, 0.6735, 0.6791], ["Ti", 0.6922, 0.0293, 0.8236], ["O", 0.4812, 0.4978, 0.6791], ["Ti", 0.6676, 0.3347, 0.8591], ["O", 0.9864, 0.0061, 0.9622], ["O", 0.1839, 0.3502, 0.793], ["Hf", 0.1847, 0.4977, 0.7621], ["O", 0.6485, 0.158, 0.846], ["O", 0.6917, 0.5694, 0.899], ["O", 0.3595, 0.1836, 0.6785], ["Ti", 0.8194, 0.8245, 0.7077], ["O", 0.0658, 0.7546, 0.8096], ["O", 0.9915, 0.4962, 0.7836], ["Ti", 0.3177, 0.1929, 0.8801], ["N", 0.3366, 0.5066, 0.7316], ["Hf", 0.661, 0.9712, 0.7534], ["Ti", 0.1841, 0.4907, 0.8657], ["Hf", 0.3689, 0.3753, 0.8149], ["O", 0.8593, 0.043, 0.8427], ["O", 0.002, 0.6587, 0.902], ["Ti", 0.9833, 0.6646, 0.7738], ["O", 0.523, 0.9996, 0.7875], ["Ti", 0.358, 0.533, 0.9351], ["Ti", 0.5524, 0.5666, 0.8763], ["O", 0.6491, 0.1548, 0.7358], ["Ti", 0.1894, 0.6892, 0.9335], ["O", 0.3217, 0.3206, 0.9077], ["O", 0.675, 0.6738, 0.7289], ["Hf", 0.7769, 0.0012, 0.9306], ["O", 0.3195, 0.1583, 0.9623], ["O", 0.8102, 0.6548, 0.7844], ["Ti", 0.9441, 0.605, 0.7059], ["Ti", 0.6366, 0.4755, 0.7562], ["Hf", 0.4532, 0.1386, 0.7688], ["O", 0.8197, 0.8912, 0.8984], ["O", 0.5096, 0.8741, 0.8382], ["Ti", 0.0377, 0.1845, 0.8205], ["O", 0.003, 0.5022, 0.9605], ["O", 0.8571, 0.1703, 0.6788], ["O", 0.4763, 0.4984, 0.9617], ["Ti", 0.5571, 0.1561, 0.9302], ["O", 0.4819, 0.6438, 0.9038], ["O", 0.9926, 0.8041, 0.731], ["Ti", 0.9929, 0.176, 0.7089], ["O", 0.1623, 0.8266, 0.6805], ["O", 0.5008, 0.0262, 0.9625], ["O", 0.6688, 0.3311, 0.9594], ["O", 0.65, 0.3292, 0.7832], ["O", 0.6617, 0.3256, 0.6773], ["O", 0.1379, 0.0418, 0.8995], ["Ti", 0.1545, 0.9843, 0.8144], ["O", 0.1578, 0.3125, 0.6788], ["O", 0.672, 0.8535, 0.962], ["O", 0.3427, 0.1834, 0.7996], ["O", 0.8277, 0.6444, 0.9609], ["Hf", 0.8118, 0.5138, 0.9261], ["O", 0.9844, 0.1689, 0.9139], ["O", 0.1517, 0.635, 0.8514], ["O", 0.9935, 0.3206, 0.7374], ["Hf", 0.4442, 0.9509, 0.8761], ["O", 0.6269, 0.0409, 0.9086], ["Hf", 0.1587, 0.1565, 0.9384], ["O", 0.3528, 0.6721, 0.6784], ["O", 0.2622, 0.9345, 0.7799], ["O", 0.674, 0.8143, 0.679], ["N", 0.1702, 0.1558, 0.844], ["O", 0.6604, 0.6847, 0.8441], ["Ti", 0.5322, 0.1774, 0.7013], ["O", 0.8366, 0.9921, 0.7293], ["O", 0.6799, 0.8693, 0.7916], ["O", 0.5058, 0.8166, 0.7314], ["Ti", 0.0019, 0.3458, 0.9312], ["O", 0.9887, 0.504, 0.6783], ["N", 0.4156, 0.1068, 0.8988], ["Ti", 0.3458, 0.8473, 0.8072], ["O", 0.1689, 0.336, 0.9619], ["O", 0.5087, 0.0244, 0.6777], ["Hf", 0.825, 0.324, 0.762], ["O", 0.0314, 0.0217, 0.7954], ["O", 0.1448, 0.1745, 0.7281], ["Hf", 0.3284, 0.3266, 0.7097], ["O", 0.6547, 0.3253, 0.9], ["N", 0.4933, 0.3109, 0.7345], ["O", 0.9788, 0.9878, 0.68], ["N", 0.3211, 0.6579, 0.9595], ["O", 0.3072, 0.9459, 0.8412], ["N", 0.8233, 0.4983, 0.7369], ["Ti", 0.6773, 0.6978, 0.8026], ["O", 0.046, 0.3293, 0.8474], ["O", 0.8069, 0.1547, 0.7898], ["N", 0.5275, 0.5241, 0.7874]]}, "definitions": "The barrier for holes is the channel's valence edge less the insulator's, and that for electrons is the insulator's conduction edge less the channel's. By our own rule, the glass's valence edge passes over one filled level for every 20 anions, which in oxides usually puts it 0.2 to 0.7 eV under the highest, and with nitrogen can put it further. Its conduction edge passes over up to as many empty levels that are spread over fewer than ten atoms.", "run_times": ["r²SCAN and HSE06 on the channel's crystal (8 atoms): 8 s on 16 vCPUs (Intel Xeon).", "melt, quench and vibrations of the glass with PET-MAD, 6 runs (105 atoms): 2,094 to 2,647 s each on 4 vCPUs (AMD EPYC).", "r²SCAN relaxation of the glass in the DFT code, 6 runs (105 atoms): 173 to 1,359 s each on 16 vCPUs (AMD EPYC, Intel Xeon).", "levels of the glass in the DFT code, once with HSE06 and twice with dielectric-dependent PBE0, 6 runs (105 atoms): 289 to 811 s each on 16 vCPUs (AMD EPYC, Intel Xeon).", "melt and quench of the insulator on the channel with PET-MAD, 10 runs (275 atoms): 586 to 1,307 s each on 16 vCPUs (AMD EPYC, Intel Xeon).", "r²SCAN relaxation of the stack in the DFT code, 10 runs (371 atoms): 174 to 463 s each on 16 vCPUs (AMD EPYC, Intel Xeon)."]}